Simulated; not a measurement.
{"formula": "C12H17IO3", "space_group": "P2_1", "property": "spin–orbit splittings at the band edges", "method": {"name": "r²SCAN with spin–orbit coupling", "program": "dft", "known_error": "In our tests on 11 semiconductors with no atom heavier than tellurium, r²SCAN's split-off energies were typically 5% under the measured ones (in Carrier and Wei, arXiv:cond-mat/0403409), while its gaps are usually too narrow, and its spin splittings have had only one test against measurement (Sakano et al., arXiv:1205.3005)."}, "notes": ["The bands, and so the gap, were made self-consistent with spin–orbit coupling, with no atom moved.", "Coordinates of k are in the reciprocal axes of the conventional cell.", "The remaining notes are on the crystal's structure and ground state.", "In a crystal of molecules, the gap in r²SCAN+rVV10 was typically 35 to 45% narrower than by G₀W₀ in our tests."], "structure": {"cell": {"a": 6.546, "b": 9.115, "c": 11.131, "beta": 106.97}, "sites": [["C", "2a", -0.0073, 0.0022, 0.2499], ["C", "2a", 0.0575, 0.3491, 0.803], ["C", "2a", 0.1778, 0.9893, 0.6896], ["C", "2a", 0.1779, 0.9051, 0.4727], ["C", "2a", 0.197, 0.5761, 0.7234], ["C", "2a", 0.1935, 1, 0.3616], ["C", "2a", 0.2772, 0.9802, 0.8121], ["C", "2a", 0.294, 0.1476, 0.5373], ["C", "2a", 0.2926, 0.9944, 0.5907], ["C", "2a", 0.3693, 0.521, 0.2274], ["C", "2a", 0.4696, 0.4497, 0.3539], ["C", "2a", 0.486, 0.4773, 0.1327], ["H", "2a", 0.0043, 0.9908, 0.6556], ["H", "2a", 0.0114, 0.8885, 0.4696], ["H", "2a", 0.1072, 0.2813, 0.7355], ["H", "2a", 0.0799, 0.7977, 0.1774], ["H", "2a", 0.1629, 0.6897, 0.6939], ["H", "2a", 0.1899, 0.3514, 0.8893], ["H", "2a", 0.1818, 0.9721, 0.877], ["H", "2a", 0.2016, 0.4883, 0.1943], ["H", "2a", 0.2405, 0.5158, 0.6496], ["H", "2a", 0.25, 0.7974, 0.4707], ["H", "2a", 0.3351, 0.5742, 0.8069], ["H", "2a", 0.3308, 0.9677, 0.3308], ["H", "2a", 0.3522, 0.4081, 0.4939], ["H", "2a", 0.3748, 0.6401, 0.2396], ["H", "2a", 0.4382, 0.3661, 0.097], ["H", "2a", 0.4385, 0.5491, 0.0503], ["H", "2a", 0.4665, 0.33, 0.3424], ["O", "2a", 0.2364, 0.1474, 0.4123], ["O", "2a", 0.3444, 0.2615, 0.5954], ["O", "2a", 0.3532, 0.4911, 0.4383], ["I", "2a", 0.0742, 0.1368, 0.1022]], "relaxed_in": "r²SCAN+rVV10", "starting_structure": "a measured one from the Crystallography Open Database"}, "values": {"r²SCAN_gap_without_the_coupling_eV": 3.71, "r²SCAN_gap_with_the_coupling_eV": 3.65, "valence_top_at": "near k = (0.5, 0, −0.08)", "conduction_bottom_at": "zone-boundary point k = (0.5, 0, −0.5)", "valence_spin_splitting_meV": 12, "valence_spin_splitting_coefficient_α_eV_Å": 0.12, "conduction_spin_splitting_meV": 0, "conduction_spin_splitting_coefficient_α_eV_Å": "under 0.05"}, "ground_state": {"method": "r²SCAN+rVV10", "program": "dft", "energy_above_hull_meV_per_atom": 152, "magnetic_order": "none"}, "notes_on_the_results": {"notes": ["Without the coupling, neither edge is a threefold level that lies clear of the other bands, so no split-off energy is given.", "Spins at the valence edge: the band's two branches lie 12 meV apart. The edge lies 0.049 Å⁻¹ from the zone-boundary point k = (0.5, 0, 0), where time reversal makes them meet, and 3.3 meV higher than the band there. Near that point they part by 2αk, with a linear coefficient α of 0.12 eV Å roughly along [1 0 3], 0.07 along [0 1 0], and next to nothing at right angles to both. The spins turn the opposite way to k as k goes round the point, in Dresselhaus's pattern. Their component along any one axis makes up at most 81% of their squared length, with each direction of k weighted by its splitting squared. But the spin–orbit field that splits the branches keeps less to one axis than the spins do, since they follow it more fully along some axes than along others. The field's share, which is the largest α² over the sum of α² along α's three principal axes, is 76%, and counts as the overall share. Rashba's pattern makes up 11% of the spins' squared length, with the same weights.", "Spins at the conduction edge: the band's two branches lie within 1 meV of each other. Near the zone-boundary point k = (0.5, 0, −0.5) they have no splitting that is linear in k, or one with a coefficient under 0.05 eV Å. The fit gives about 0.027, which is too small to be resolved here."]}, "run_times": {"this_property": ["r²SCAN single point, 2 runs (66 atoms): 9 s (16 k-points) and 23 s (60 k-points) on 16 vCPUs (Intel Xeon).", "r²SCAN single point with band energies, 3 runs (66 atoms, 16 k-points): from 21 s (bands at 30 k-points) to 71 s (bands at 70 k-points) on 16 vCPUs, summing to 2.0 min.", "r²SCAN+SOC single point with band energies (66 atoms, 16 k-points, with a search for the band edges over many further k-points): 2.2 min on 16 vCPUs (AMD EPYC).", "Together these used 77 vCPU-minutes."]}}